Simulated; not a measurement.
{"formula": "Ca12Bi4N3S", "space_group": "Im-3m", "property": "plasma frequency and Fermi velocity", "method": {"name": "r²SCAN+rVV10", "program": "The DFT code and BoltzTraP2 26.3.1", "known_error": "In our tests on 28 metals, its plasma frequencies missed the measured ones by 13% in the median and were mostly too high, most of all in the magnets Fe and FeSn, at 1.7 and 2.6 times the measured."}, "notes": ["BoltzTraP2 interpolated the bands from 56 irreducible k-points. The sums over the Fermi surface are at 300 K, without spin–orbit coupling. The plasma frequency is Drude's, unscreened. All electrons are taken to have one mean free path λ, which isn't calculated. Correlations that make electrons heavier are left out."], "structure": {"cell": {"a": 9.944}, "sites": [["Ca", "12d", 0.25, 0, 0.5], ["Ca", "12e", 0.2692, 0, 0], ["Bi", "8c", 0.25, 0.25, 0.25], ["N", "6b", 0, 0.5, 0.5], ["S", "2a", 0, 0, 0]], "relaxed_in": "r²SCAN+rVV10", "starting_structure": "a calculated one from the Alexandria database"}, "values": {"plasma_frequency_eV": 2.13, "rms_fermi_velocity_1e5_m_per_s": 5.26, "resistivity_times_mean_free_path_1e-16_ohm_m2": 57.8}, "ground_state": {"method": "r²SCAN+rVV10", "program": "dft", "energy_above_hull_meV_per_atom": 36, "magnetic_order": "none"}, "notes_on_the_results": {"notes": ["On their own k-mesh, these sums have 0.15 states per eV and atom at the Fermi level.", "The remaining notes are on the crystal's structure and ground state.", "The ground state's Fermi level lies about 0.7 eV above a gap of about 1.0 eV, with 1 electron between them for every 20 atoms."]}, "run_times": {"this_property": ["r²SCAN+rVV10 single point with band energies, 5 runs (20 atoms, 5×5×5 k-mesh): from 11 s (bands at 29 k-points) to 75 s (bands at 320 k-points) on 16 vCPUs, summing to 3.1 min.", "BoltzTraP2, band interpolation and Boltzmann transport, 3 runs (20 atoms, 6 bands): from 2 s (16 irreducible k-points) to 4 s (29 irreducible k-points) on 4 vCPUs (Intel Xeon), summing to 9 s.", "Together these used 50 vCPU-minutes."]}}